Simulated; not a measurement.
{"formula": "CaSn5Te6", "space_group": "C2/m", "property": "lattice thermal conductivity", "of": {"temperature_K": 600}, "method": {"name": "the phonons' Boltzmann equation with three-phonon, four-phonon and isotope scattering, and wave-like tunnelling between branches, on forces from r²SCAN+rVV10", "program": "The DFT code, phono3py 4.13 and FourPhonon 1.3, with our own scripts for the force constants", "known_error": "In our tests near 300 K, some in PBEsol, crystals that were too anharmonic for this method or had imaginary modes came out at 0.3 to 4 times the measured value."}, "notes": ["The crystal is taken as perfectly ordered, and any mixing of its elements on one kind of site, as in a solid solution, would usually lower the conductivity, and greatly if their masses differ widely.", "An element's sites are numbered in the order in which the structure lists them.", "Wavevectors q are in the reciprocal axes of the conventional cell. After ≡ comes the shortest equivalent one.", "The values leave out spin–orbit coupling.", "The remaining notes are on the crystal's structure and ground state.", "The ground state's two gaps alone don't show whether spin–orbit coupling has inverted the bands.", "Without spin–orbit coupling, a narrow gap in r²SCAN+rVV10 of a compound of Sb, Te, Hg or Tl can be too wide as well as too narrow.", "With spin–orbit coupling a gap in r²SCAN+rVV10 is usually too narrow, unless the bands are inverted, so it needn't be nearer the real one than the gap without."], "caution": "Some of these results are doubtful; see the notes after them.", "structure": {"cell": {"a": 7.772, "b": 13.464, "c": 7.777, "beta": 109.44}, "sites": [["Ca", "2a", 0, 0, 0], ["Sn", "2d", 0, 0.5, 0.5], ["Sn", "4g", 0, 0.3319, 0], ["Sn", "4h", 0, 0.1641, 0.5], ["Te", "4i", 0.2506, 0, 0.7516], ["Te", "8j", 0.2498, 0.1667, 0.2497]], "relaxed_in": "r²SCAN+rVV10", "starting_structure": "a calculated one from the Alexandria database"}, "values": {"conductivity_W_per_m_K": null}, "ground_state": {"method": "r²SCAN+rVV10", "program": "dft", "energy_above_hull_meV_per_atom": 21, "magnetic_order": "none"}, "notes_on_the_results": {"notes": ["The conductivity isn't settled, since in displacements as large as thermal motion's at 600 K the cubic forces are 36.2% of the harmonic ones, and we trust force constants of the lattice at rest only up to 30%. The fitted force constants give no imaginary phonon.", "Its phonons' widths are on average 14.4% of their frequencies, where we trust this perturbation theory only up to 8%. Without four-phonon scattering, whose calculated rates are unsure once they are so high, the mean width would be 6.3%. The solution itself came to 0.69 W/(m K), as a mean over directions. That and the figures below may be far off, and count as no values. In our tests, crystals that were too anharmonic mostly came out at 0.4 to 0.9 times their measured conductivities, but CuI at 4 times. The force constants were fitted to the forces in 118 randomly displaced supercells, with Born charges found by perturbation theory with r²SCAN.", "By direction, the solution came to 0.69 W/(m K) along a, 0.69 along b and 0.71 along c, and its principal values are 0.66, 0.69 and 0.72. The lowest lies 25° from the normal to b and c.", "The heat capacity is 1.29 MJ/(m³ K). In displacements as large as classical thermal motion's, the cubic forces are 36% of the harmonic ones. The strongest bonds set that figure, which says little of a loosely held atom. Over all the modes, most of which carry little heat, the phonons' widths are on average 14.4% of their frequencies, and would be 6.3% without four-phonon scattering. Four-phonon collisions make 33% of the scattering of those that carry the heat.", "Half of the heat is carried by phonons below 37 cm⁻¹, and nine tenths below 88, in a spectrum that reaches 178 and whose widest gap runs from 138 to 169. Half is carried by free paths of over 2.4 nm, in modes that hold 2.9% of the heat capacity. Half is carried by phonons that are faster than 1.5 km/s, and half by those that live longer than 1.3 ps. These medians follow whichever modes still carry the heat, so more scattering can raise them.", "By frequency, in steps of 10 cm⁻¹ from zero, the shares of the heat are 4, 19, 15, 16, 12, 7, 4, 6, 7 and 5%, with 4% above 100. By branch, counted from the lowest at each wavevector, the first 6 carry 29, 19, 11, 4, 3 and 2%, and the other 30 together 32%.", "These are the 8 modes with the largest shares of the heat on this mesh of 810 wavevectors, each with its number of equivalent wavevectors, its frequency, speed and lifetime, and their joint share: branch 1 at q = (0, 1/5, 1/9), ×4, 11 cm⁻¹, 1.7 km/s, 29 ps, 2.4%; branch 1 at q = (0, 1/5, 0), ×2, 7 cm⁻¹, 1.4 km/s, 52 ps, 1.7%; branch 1 at q = (1/9, 1/5, 0), ×4, 11 cm⁻¹, 1.7 km/s, 21 ps, 1.6%; branch 2 at q = (0, 1/5, 1/9), ×4, 15 cm⁻¹, 3.2 km/s, 4.2 ps, 1.2%; branch 2 at q = (1/9, 0, −1/9), ×2, 9 cm⁻¹, 1.4 km/s, 34 ps, 1.1%; branch 2 at q = (1/9, 1/5, 0), ×4, 15 cm⁻¹, 3.2 km/s, 3.8 ps, 1.1%; branch 3 at q = (1/9, 0, 0), ×2, 16 cm⁻¹, 3.2 km/s, 6.5 ps, 1.1%; branch 3 at q = (0, 0, 1/9), ×2, 16 cm⁻¹, 3.2 km/s, 6.4 ps, 1.0%. The modes nearest Γ also stand for the longer waves that the mesh misses, so their shares, and those of the lowest frequencies, depend on the mesh. The four-phonon rates are sampled at random, so the lifetime and share of a mode that is scattered mostly that way can be far off.", "It would be 37% higher without four-phonon scattering, the same with one isotope of each element, and 1% lower by relaxation times, which treat every collision as resisting the flow. Tunnelling between modes gives 55% of it, or 0.38 W/(m K), which is left out of the shares of the heat above. Our own correction for the longest sound waves, which phono3py's mesh samples poorly, gives 4% of the conductivity. In grains of 100 nm, whose walls scatter every phonon, it is 0.67 W/(m K), or 97% as much. That includes 0.38 W/(m K) of tunnelling, which was calculated again with the walls' scattering added to the modes' widths. Of the heat in those grains, tunnelling aside, half is carried below 39 cm⁻¹ and nine tenths below 89, and the lowest three branches carry 57%. With tunnelling, the conductivity within such a grain is 0.67 W/(m K) along a, 0.66 along b and 0.69 along c. Tunnelling isn't calculated again for the mean values without four-phonon scattering and with one isotope of each element, but is held at 0.38 W/(m K).", "By the fitted force constants, the lowest optical mode at Γ is 30 cm⁻¹, moving the atoms mostly along c, with 62% of its kinetic energy on Sn (35% on Sn2 and 25% on Sn3) and 37% on Te (29% on Te2); and the lowest mode of the waves that double the cell, at the zone-boundary point q = (1, 0, 0) ≡ (0, 1, 0), is 31 cm⁻¹, with 54% of its kinetic energy on Sn (28% on Sn2 and 26% on Sn3) and 46% on Te (46% on Te2). Under 40 cm⁻¹ the fit can be off by tens of cm⁻¹, and can hide a weak instability. A mode can be low because its atoms are heavy, so these shares needn't show which atom is held most loosely.", "At 600 K its phonons are strongly damped. Heat then also shifts their frequencies, which is left out, and can change the value by a third or more. This cell is nearly made up of copies of a smaller one, whose branches it folds together, so tunnelling's share isn't settled. In our test, on structures that a learned potential relaxed and with its forces, practically pure MgO, Si and AlN in cells of 16 to 64 atoms got 11 to 25% less conductivity than in their own cells, and up to 22% of it counted as tunnelling, against under 1%.", "A separate calculation of its harmonic spectrum, by frozen waves, found no imaginary mode at its own wavevectors."]}, "run_times": {"this_property": ["Drawing of randomly displaced supercells: 1 s on 4 vCPUs (AMD EPYC).", "r²SCAN+rVV10 single point, 122 runs: from 9 s (36 atoms, 12 k-points) to 87 s (60 atoms, 12 k-points) on 16 vCPUs, summing to 69 min.", "r²SCAN DFPT permittivity and Born charges with their ground state (12 atoms, 108 k-points, 336-point k-mesh for the density and further k-points of its own for the field's response): 7.3 min on 16 vCPUs (Intel Xeon).", "phono3py and FourPhonon, phonon Boltzmann transport with three-phonon scattering and randomly sampled four-phonon processes, after a fit of force constants to given forces (12 atoms, 810 three-phonon q-points): 4.4 min on 16 vCPUs (AMD EPYC).", "Together these used 21 vCPU-hours."]}}